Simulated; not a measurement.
{"formula": "LaMnCoGe2", "space_group": "I-4m2", "property": "surface energy and work function", "of": {"face": "(1 0 3)", "terminations": ["Mn, with Ge at 0.34 Å beneath it as cut", "Co, with Ge at 0.34 Å beneath it as cut"]}, "method": {"name": "r²SCAN on a slab", "program": "dft", "known_error": "In our r²SCAN tests on four faces of Fe and Ni, work functions were 0.25 to 1.0 eV too low, and Fe's mean surface energy matched measurement; other magnets' are untested."}, "notes": ["The slab was started in the crystal's magnetic order, and no other was tried at the face.", "The surface stress is rough: in our test on one face of a metal, it went from 0.8 to 1.9 N/m with the mesh and the thickness.", "The moments are sizes, for each element's outermost atoms, however deep those lie. Each is within a sphere whose radius is about 0.4 of its atom's shortest bond, so a change in that bond at the face changes the value by that alone.", "The cut breaks 11.7 La–Ge (3.23 Å), 8.8 La–Co (3.37 Å), 8.8 La–Mn (3.37 Å), 5.9 Mn–Co (2.95 Å), 2.9 Co–Ge (2.47 Å), 2.9 Ge–Ge (2.66 Å) and 2.9 Mn–Ge (2.47 Å) bonds per nm², for the two new faces together.", "The slab's two sides differ, so its energy and stress are their means, and any pair of numbers is in the order of the terminations.", "The slab is bare and stoichiometric. A learned potential (PET-OMat) chose its cut and starting positions, from which r²SCAN relaxed it, with its middle held. A reconstruction may have been missed, and no other thickness was tried.", "The remaining notes are on the crystal's structure and ground state.", "r²SCAN puts the magnetic metals Cr, Fe and Co too low in energy beside many of their compounds, so one that has been made can seem unstable, most of all where that element is among its competing phases.", "r²SCAN can give a metal moments that are too large, or that the real one lacks, and can choose the wrong order."], "values": {"mean_surface_energy_J_per_m2": 1.11, "work_function_eV": [3.57, 3.9], "mean_tensile_surface_stress_averaged_over_directions_N_per_m": 0.4, "outer_atoms_move_out_from_slab_middle_A": [{"Mn": -0.12}, {"Co": -0.45}], "moment_within_spheres_of_topmost_atoms_μB": [{"Mn": 3.85, "Co": 1.63}, {"Mn": 3.5, "Co": 1.66}], "their_moment_within_spheres_in_the_crystal_μB": [{"Mn": 3.54, "Co": 1.47}, {"Mn": 3.54, "Co": 1.47}]}, "structure": {"cell": {"a": 4.168, "c": 10.612}, "sites": [["La", "2a", 0, 0, 0], ["Mn", "2c", 0, 0.5, 0.25], ["Co", "2d", 0, 0.5, 0.75], ["Ge", "4e", 0, 0, 0.3745]], "relaxed_in": "r²SCAN", "starting_structure": "a calculated one from the Open Quantum Materials Database", "slab": {"atoms": 40, "thickness_A": 10.8, "surface_cell": {"a": 4.17, "b": 16.4, "gamma": 90.0}}}, "ground_state": {"method": "r²SCAN", "program": "dft", "energy_above_hull_meV_per_atom": 15, "magnetic_order": "antiferromagnetic"}, "notes_on_the_results": {"notes": ["Another cut of this face gives 1.24 J/m², as the mean of its two sides."]}, "run_times": {"this_property": ["The learned potential PET-OMat, first guess at the structure, which DFT may not use (10 atoms): 10 s on 4 vCPUs (AMD EPYC).", "The learned potential PET-OMat, screening and relaxations of candidate slabs, 3 runs (at most 96 atoms): from 30 s (1 face) to 2.9 min (13 faces) on 16 vCPUs, summing to 4.4 min.", "r²SCAN relaxation in a fixed cell, 5 runs (spin-polarised, cell with vacuum): from 29 s (10 atoms, 81 k-points, 4 steps) to 5.7 min (30 atoms, 36 k-points, 5 steps) on 16 vCPUs, summing to 15 min.", "r²SCAN relaxation in a fixed cell (80 atoms, 15 k-points, spin-polarised, cell with vacuum, 6 steps): 31 min on 32 vCPUs (Intel Xeon).", "r²SCAN single point, 10 runs (spin-polarised): from 28 s (10 atoms, 169 k-points, cell with vacuum) to 8.4 min (40 atoms, 52 k-points, cell with vacuum) on 16 vCPUs, summing to 23 min.", "r²SCAN single point (80 atoms, 28 k-points, spin-polarised, cell with vacuum): 26 min on 32 vCPUs (Intel Xeon).", "Together these used 42 vCPU-hours.", "These runs were for 6 cuts of its faces together."]}}